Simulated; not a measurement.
{"series": "on several surfaces: AlMe₃ monomer dissociates at its bond to Me", "what_changes": "the surface", "about": "These values are gathered from the members' own records, and the series may have further members that aren't given here. A pair of members is compared in the methods that have both. The methods disagree on it if two put it in opposite orders, each by more than any stated margin, and it's otherwise too close to tell if one is within that margin. Signs are counted likewise. A percentage is null where the mean size is within the margin. Agreement between methods doesn't show that they're right.", "quantities": [{"quantity": "the barrier from the lowest earlier minimum on the surface to the saddle, in eV", "methods_and_checks": [{"for": ["bare Cu₂O(111)", "bare GaN(10-10)", "bare Si(100), with buckled dimers (p(2×2))", "bare amorphous InGaZnO₄", "bare anatase TiO₂(101)", "bare monoclinic HfO₂(-111)", "bare α-Al₂O₃(0001)", "bare β-Si₃N₄(0001)"], "about": "Plane-wave PAW DFT on slabs in VASP 6.6.1, with no zero-point terms. A learned potential proposed the structures, r²SCAN+rVV10 converged them, and any other method is a single point on those. This sort of step missed our check against measurements. Against 2 measured activation energies of water's and methanol's sticking on Si(001), with zero-point terms added, r²SCAN+rVV10 was off by 0.45 eV on average (123% of their mean size), and too low in each. On the same structures the error was 0.27 eV (74%) in HSE06-D3(BJ), 0.33 eV (92%) in rev-vdW-DF2, 0.15 eV (40%) in RPBE. An apparent activation energy of sticking is only a rough measure of the saddle's energy from the gas. No precursor was checked. These checks, and any counts of repeated searches, are from calculations in our DFT code, another code. On our DFT code's structures for 81 cases, VASP's barriers and energies differed from that code's by a mean 0.016 eV in r²SCAN+rVV10 (1.4% of their mean size), by 0.009 eV or less in HSE06-D3(BJ) and RPBE (under 1%), and by 0.031 eV in rev-vdW-DF2 (3%). In the 38 quickest of 64 cases that were repeated whole, r²SCAN+rVV10's values differed by a median 0.013 eV (1%). But three of those searches ended with another path or site, and had values up to fourfold, or 1.5 eV, apart. RPBE has no dispersion term, so can put a state that dispersion binds, as it does a large adsorbed molecule, far too high. The methods' agreement is therefore also counted without it."}, {"for": ["bare α-quartz SiO₂(0001), closed by siloxane bridges"], "about": "Plane-wave PAW DFT on slabs in VASP 6.6.1, with no zero-point terms. A learned potential proposed the structures, r²SCAN+rVV10 converged them, and any other method is a single point on those. This sort of step missed our check against measurements. Against 2 measured activation energies of water's and methanol's sticking on Si(001), with zero-point terms added, r²SCAN+rVV10 was off by 0.45 eV on average (123% of their mean size), and too low in each. On the same structures the error was 0.27 eV (74%) in HSE06-D3(BJ), 0.33 eV (92%) in rev-vdW-DF2, 0.15 eV (40%) in RPBE. An apparent activation energy of sticking is only a rough measure of the saddle's energy from the gas. No precursor was checked. These checks, and any counts of repeated searches, are from calculations in our DFT code, another code. On our DFT code's structures for 81 cases, VASP's barriers and energies differed from that code's by a mean 0.016 eV in r²SCAN+rVV10 (1.4% of their mean size), by 0.009 eV or less in HSE06-D3(BJ) and RPBE (under 1%), and by 0.031 eV in rev-vdW-DF2 (3%). In the 38 quickest of 64 cases that were repeated whole, r²SCAN+rVV10's values differed by a median 0.013 eV (1%). But three of those searches ended with another path or site, and had values up to fourfold, or 1.5 eV, apart. RPBE has no dispersion term, so can put a state that dispersion binds, as it does a large adsorbed molecule, far too high. The methods' agreement is therefore also counted without it. A value “on a cluster” is a hybrid's on the slab, corrected to the named method on a cluster that is cut from it, and so isn't independent of that hybrid's."}], "members": [{"member": "bare Cu₂O(111)", "note": "Only a part of the step has a saddle."}, {"member": "bare GaN(10-10)", "note": "A path with no barrier was found."}, {"member": "bare Si(100), with buckled dimers (p(2×2))", "note": "A path with no barrier was found."}, {"member": "bare amorphous InGaZnO₄", "note": "A path with no barrier was found."}, {"member": "bare anatase TiO₂(101)", "r²SCAN+rVV10": 0.36, "HSE06-D3(BJ)": 0.28, "rev-vdW-DF2": 0.34, "RPBE": 0.41}, {"member": "bare monoclinic HfO₂(-111)", "r²SCAN+rVV10": 0.55, "HSE06-D3(BJ)": 0.53, "rev-vdW-DF2": 0.56, "RPBE": 0.78}, {"member": "bare α-Al₂O₃(0001)", "note": "A path with no barrier was found. "}, {"member": "bare α-quartz SiO₂(0001), closed by siloxane bridges", "note": "Its value was withheld."}, {"member": "bare β-Si₃N₄(0001)", "note": "A path with no barrier was found."}], "agreement": {"margin": 0.03, "all methods but RPBE": {"on_each_member's_sign": {"agree": 2, "disagree": 0}, "on_each_pair's_order": {"agree": 1, "disagree": 0}}, "all methods": {"on_each_member's_sign": {"agree": 2, "disagree": 0}, "on_each_pair's_order": {"agree": 1, "disagree": 0}}, "HSE06-D3(BJ) against r²SCAN+rVV10": {"on_each_member's_sign": {"agree": 2, "disagree": 0}, "on_each_pair's_order": {"agree": 1, "disagree": 0}, "mean_difference": -0.05, "mean_absolute_difference_as_percent_of_the_mean_size": 11.0, "mean_absolute_difference_in_changes_between_members_as_percent_of_their_mean_size": 31.6}, "rev-vdW-DF2 against r²SCAN+rVV10": {"on_each_member's_sign": {"agree": 2, "disagree": 0}, "on_each_pair's_order": {"agree": 1, "disagree": 0}, "mean_difference": -0.005, "mean_absolute_difference_as_percent_of_the_mean_size": 3.3, "mean_absolute_difference_in_changes_between_members_as_percent_of_their_mean_size": 15.8}, "RPBE against r²SCAN+rVV10": {"on_each_member's_sign": {"agree": 2, "disagree": 0}, "on_each_pair's_order": {"agree": 1, "disagree": 0}, "mean_difference": 0.14, "mean_absolute_difference_as_percent_of_the_mean_size": 30.8, "mean_absolute_difference_in_changes_between_members_as_percent_of_their_mean_size": 94.7}}}, {"quantity": "the largest rise on the whole way from the reactants to the products, any desorption included, in eV", "methods_and_checks": [{"for": ["bare Cu₂O(111)", "bare GaN(10-10)", "bare Si(100), with buckled dimers (p(2×2))", "bare amorphous InGaZnO₄", "bare anatase TiO₂(101)", "bare monoclinic HfO₂(-111)", "bare α-Al₂O₃(0001)", "bare β-Si₃N₄(0001)"], "about": "Plane-wave PAW DFT on slabs in VASP 6.6.1, with no zero-point terms. A learned potential proposed the structures, r²SCAN+rVV10 converged them, and any other method is a single point on those. This sort of step missed our check against measurements. Against 2 measured activation energies of water's and methanol's sticking on Si(001), with zero-point terms added, r²SCAN+rVV10 was off by 0.45 eV on average (123% of their mean size), and too low in each. On the same structures the error was 0.27 eV (74%) in HSE06-D3(BJ), 0.33 eV (92%) in rev-vdW-DF2, 0.15 eV (40%) in RPBE. An apparent activation energy of sticking is only a rough measure of the saddle's energy from the gas. No precursor was checked. These checks, and any counts of repeated searches, are from calculations in our DFT code, another code. On our DFT code's structures for 81 cases, VASP's barriers and energies differed from that code's by a mean 0.016 eV in r²SCAN+rVV10 (1.4% of their mean size), by 0.009 eV or less in HSE06-D3(BJ) and RPBE (under 1%), and by 0.031 eV in rev-vdW-DF2 (3%). In the 38 quickest of 64 cases that were repeated whole, r²SCAN+rVV10's values differed by a median 0.013 eV (1%). But three of those searches ended with another path or site, and had values up to fourfold, or 1.5 eV, apart. RPBE has no dispersion term, so can put a state that dispersion binds, as it does a large adsorbed molecule, far too high. The methods' agreement is therefore also counted without it."}, {"for": ["bare α-quartz SiO₂(0001), closed by siloxane bridges"], "about": "Plane-wave PAW DFT on slabs in VASP 6.6.1, with no zero-point terms. A learned potential proposed the structures, r²SCAN+rVV10 converged them, and any other method is a single point on those. This sort of step missed our check against measurements. Against 2 measured activation energies of water's and methanol's sticking on Si(001), with zero-point terms added, r²SCAN+rVV10 was off by 0.45 eV on average (123% of their mean size), and too low in each. On the same structures the error was 0.27 eV (74%) in HSE06-D3(BJ), 0.33 eV (92%) in rev-vdW-DF2, 0.15 eV (40%) in RPBE. An apparent activation energy of sticking is only a rough measure of the saddle's energy from the gas. No precursor was checked. These checks, and any counts of repeated searches, are from calculations in our DFT code, another code. On our DFT code's structures for 81 cases, VASP's barriers and energies differed from that code's by a mean 0.016 eV in r²SCAN+rVV10 (1.4% of their mean size), by 0.009 eV or less in HSE06-D3(BJ) and RPBE (under 1%), and by 0.031 eV in rev-vdW-DF2 (3%). In the 38 quickest of 64 cases that were repeated whole, r²SCAN+rVV10's values differed by a median 0.013 eV (1%). But three of those searches ended with another path or site, and had values up to fourfold, or 1.5 eV, apart. RPBE has no dispersion term, so can put a state that dispersion binds, as it does a large adsorbed molecule, far too high. The methods' agreement is therefore also counted without it. A value “on a cluster” is a hybrid's on the slab, corrected to the named method on a cluster that is cut from it, and so isn't independent of that hybrid's."}], "members": [{"member": "bare Cu₂O(111)", "HSE06-D3(BJ)": 0.25, "rev-vdW-DF2": 0.28, "RPBE": 0.41}, {"member": "bare GaN(10-10)", "note": "A path with no barrier was found. The rise from the adsorbed complex is unknown."}, {"member": "bare Si(100), with buckled dimers (p(2×2))", "note": "No saddle was found.", "r²SCAN+rVV10": 0.0}, {"member": "bare amorphous InGaZnO₄", "note": "A path with no barrier was found. The rise from the adsorbed complex is unknown."}, {"member": "bare anatase TiO₂(101)", "r²SCAN+rVV10": 0.36, "HSE06-D3(BJ)": 0.28, "rev-vdW-DF2": 0.34, "RPBE": 0.41}, {"member": "bare monoclinic HfO₂(-111)", "r²SCAN+rVV10": 0.55, "HSE06-D3(BJ)": 0.53, "rev-vdW-DF2": 0.56, "RPBE": 0.78}, {"member": "bare α-Al₂O₃(0001)", "note": "A path with no barrier was found. The rise from the adsorbed complex is unknown."}, {"member": "bare α-quartz SiO₂(0001), closed by siloxane bridges", "note": "Its value was withheld."}, {"member": "bare β-Si₃N₄(0001)", "note": "A path with no barrier was found. The rise from the adsorbed complex is unknown."}]}, {"quantity": "the saddle's energy from the gas, in eV", "methods_and_checks": [{"for": ["bare Cu₂O(111)", "bare GaN(10-10)", "bare Si(100), with buckled dimers (p(2×2))", "bare amorphous InGaZnO₄", "bare anatase TiO₂(101)", "bare monoclinic HfO₂(-111)", "bare α-Al₂O₃(0001)", "bare β-Si₃N₄(0001)"], "about": "Plane-wave PAW DFT on slabs in VASP 6.6.1, with no zero-point terms. A learned potential proposed the structures, r²SCAN+rVV10 converged them, and any other method is a single point on those. This sort of step missed our check against measurements. Against 2 measured activation energies of water's and methanol's sticking on Si(001), with zero-point terms added, r²SCAN+rVV10 was off by 0.45 eV on average (123% of their mean size), and too low in each. On the same structures the error was 0.27 eV (74%) in HSE06-D3(BJ), 0.33 eV (92%) in rev-vdW-DF2, 0.15 eV (40%) in RPBE. An apparent activation energy of sticking is only a rough measure of the saddle's energy from the gas. No precursor was checked. These checks, and any counts of repeated searches, are from calculations in our DFT code, another code. On our DFT code's structures for 81 cases, VASP's barriers and energies differed from that code's by a mean 0.016 eV in r²SCAN+rVV10 (1.4% of their mean size), by 0.009 eV or less in HSE06-D3(BJ) and RPBE (under 1%), and by 0.031 eV in rev-vdW-DF2 (3%). In the 38 quickest of 64 cases that were repeated whole, r²SCAN+rVV10's values differed by a median 0.013 eV (1%). But three of those searches ended with another path or site, and had values up to fourfold, or 1.5 eV, apart. RPBE has no dispersion term, so can put a state that dispersion binds, as it does a large adsorbed molecule, far too high. The methods' agreement is therefore also counted without it."}, {"for": ["bare α-quartz SiO₂(0001), closed by siloxane bridges"], "about": "Plane-wave PAW DFT on slabs in VASP 6.6.1, with no zero-point terms. A learned potential proposed the structures, r²SCAN+rVV10 converged them, and any other method is a single point on those. This sort of step missed our check against measurements. Against 2 measured activation energies of water's and methanol's sticking on Si(001), with zero-point terms added, r²SCAN+rVV10 was off by 0.45 eV on average (123% of their mean size), and too low in each. On the same structures the error was 0.27 eV (74%) in HSE06-D3(BJ), 0.33 eV (92%) in rev-vdW-DF2, 0.15 eV (40%) in RPBE. An apparent activation energy of sticking is only a rough measure of the saddle's energy from the gas. No precursor was checked. These checks, and any counts of repeated searches, are from calculations in our DFT code, another code. On our DFT code's structures for 81 cases, VASP's barriers and energies differed from that code's by a mean 0.016 eV in r²SCAN+rVV10 (1.4% of their mean size), by 0.009 eV or less in HSE06-D3(BJ) and RPBE (under 1%), and by 0.031 eV in rev-vdW-DF2 (3%). In the 38 quickest of 64 cases that were repeated whole, r²SCAN+rVV10's values differed by a median 0.013 eV (1%). But three of those searches ended with another path or site, and had values up to fourfold, or 1.5 eV, apart. RPBE has no dispersion term, so can put a state that dispersion binds, as it does a large adsorbed molecule, far too high. The methods' agreement is therefore also counted without it. A value “on a cluster” is a hybrid's on the slab, corrected to the named method on a cluster that is cut from it, and so isn't independent of that hybrid's."}], "members": [{"member": "bare Cu₂O(111)", "note": "Only a part of the step has a saddle."}, {"member": "bare GaN(10-10)", "note": "A path with no barrier was found."}, {"member": "bare Si(100), with buckled dimers (p(2×2))", "note": "A path with no barrier was found."}, {"member": "bare amorphous InGaZnO₄", "note": "A path with no barrier was found."}, {"member": "bare anatase TiO₂(101)", "r²SCAN+rVV10": -1.31, "HSE06-D3(BJ)": -1.49, "rev-vdW-DF2": -1.08, "RPBE": 0.02}, {"member": "bare monoclinic HfO₂(-111)", "r²SCAN+rVV10": -1.88, "HSE06-D3(BJ)": -1.96, "rev-vdW-DF2": -1.49, "RPBE": -0.08}, {"member": "bare α-Al₂O₃(0001)", "note": "A path with no barrier was found. "}, {"member": "bare α-quartz SiO₂(0001), closed by siloxane bridges", "note": "Its value was withheld."}, {"member": "bare β-Si₃N₄(0001)", "note": "A path with no barrier was found."}], "agreement": {"margin": 0.03, "all methods but RPBE": {"on_each_member's_sign": {"agree": 2, "disagree": 0}, "on_each_pair's_order": {"agree": 1, "disagree": 0}}, "all methods": {"on_each_member's_sign": {"agree": 1, "disagree": 0, "too_close_to_tell": 1}, "on_each_pair's_order": {"agree": 1, "disagree": 0}}, "HSE06-D3(BJ) against r²SCAN+rVV10": {"on_each_member's_sign": {"agree": 2, "disagree": 0}, "on_each_pair's_order": {"agree": 1, "disagree": 0}, "mean_difference": -0.13, "mean_absolute_difference_as_percent_of_the_mean_size": 8.2, "mean_absolute_difference_in_changes_between_members_as_percent_of_their_mean_size": 17.5}, "rev-vdW-DF2 against r²SCAN+rVV10": {"on_each_member's_sign": {"agree": 2, "disagree": 0}, "on_each_pair's_order": {"agree": 1, "disagree": 0}, "mean_difference": 0.31, "mean_absolute_difference_as_percent_of_the_mean_size": 19.4, "mean_absolute_difference_in_changes_between_members_as_percent_of_their_mean_size": 28.1}, "RPBE against r²SCAN+rVV10": {"on_each_member's_sign": {"agree": 1, "disagree": 0, "too_close_to_tell": 1}, "on_each_pair's_order": {"agree": 1, "disagree": 0}, "mean_difference": 1.56, "mean_absolute_difference_as_percent_of_the_mean_size": 98.1, "mean_absolute_difference_in_changes_between_members_as_percent_of_their_mean_size": 82.5}}}, {"quantity": "the adsorption energy, in eV", "methods_and_checks": [{"for": ["bare Cu₂O(111)", "bare GaN(10-10)", "bare amorphous InGaZnO₄", "bare anatase TiO₂(101)", "bare monoclinic HfO₂(-111)", "bare α-Al₂O₃(0001)", "bare β-Si₃N₄(0001)"], "about": "Plane-wave PAW DFT on slabs in VASP 6.6.1, with no zero-point terms. A learned potential proposed the structures, r²SCAN+rVV10 converged them, and any other method is a single point on those. This sort of step missed our check against measurements. Against 2 measured activation energies of water's and methanol's sticking on Si(001), with zero-point terms added, r²SCAN+rVV10 was off by 0.45 eV on average (123% of their mean size), and too low in each. On the same structures the error was 0.27 eV (74%) in HSE06-D3(BJ), 0.33 eV (92%) in rev-vdW-DF2, 0.15 eV (40%) in RPBE. An apparent activation energy of sticking is only a rough measure of the saddle's energy from the gas. No precursor was checked. These checks, and any counts of repeated searches, are from calculations in our DFT code, another code. On our DFT code's structures for 81 cases, VASP's barriers and energies differed from that code's by a mean 0.016 eV in r²SCAN+rVV10 (1.4% of their mean size), by 0.009 eV or less in HSE06-D3(BJ) and RPBE (under 1%), and by 0.031 eV in rev-vdW-DF2 (3%). In the 38 quickest of 64 cases that were repeated whole, r²SCAN+rVV10's values differed by a median 0.013 eV (1%). But three of those searches ended with another path or site, and had values up to fourfold, or 1.5 eV, apart. RPBE has no dispersion term, so can put a state that dispersion binds, as it does a large adsorbed molecule, far too high. The methods' agreement is therefore also counted without it."}, {"for": ["bare α-quartz SiO₂(0001), closed by siloxane bridges"], "about": "Plane-wave PAW DFT on slabs in VASP 6.6.1, with no zero-point terms. A learned potential proposed the structures, r²SCAN+rVV10 converged them, and any other method is a single point on those. This sort of step missed our check against measurements. Against 2 measured activation energies of water's and methanol's sticking on Si(001), with zero-point terms added, r²SCAN+rVV10 was off by 0.45 eV on average (123% of their mean size), and too low in each. On the same structures the error was 0.27 eV (74%) in HSE06-D3(BJ), 0.33 eV (92%) in rev-vdW-DF2, 0.15 eV (40%) in RPBE. An apparent activation energy of sticking is only a rough measure of the saddle's energy from the gas. No precursor was checked. These checks, and any counts of repeated searches, are from calculations in our DFT code, another code. On our DFT code's structures for 81 cases, VASP's barriers and energies differed from that code's by a mean 0.016 eV in r²SCAN+rVV10 (1.4% of their mean size), by 0.009 eV or less in HSE06-D3(BJ) and RPBE (under 1%), and by 0.031 eV in rev-vdW-DF2 (3%). In the 38 quickest of 64 cases that were repeated whole, r²SCAN+rVV10's values differed by a median 0.013 eV (1%). But three of those searches ended with another path or site, and had values up to fourfold, or 1.5 eV, apart. RPBE has no dispersion term, so can put a state that dispersion binds, as it does a large adsorbed molecule, far too high. The methods' agreement is therefore also counted without it. A value “on a cluster” is a hybrid's on the slab, corrected to the named method on a cluster that is cut from it, and so isn't independent of that hybrid's."}], "members": [{"member": "bare Cu₂O(111)", "note": "In its adsorbed state a bond of the surface's own has already changed.", "r²SCAN+rVV10": -2.44, "HSE06-D3(BJ)": -2.68, "rev-vdW-DF2": -2.12, "RPBE": -1.03}, {"member": "bare GaN(10-10)", "note": "Its own record lists a doubt. A deeper minimum, in which a bond had already parted, isn't counted.", "r²SCAN+rVV10": -2.17, "HSE06-D3(BJ)": -2.29, "rev-vdW-DF2": -1.83, "RPBE": -0.59}, {"member": "bare amorphous InGaZnO₄", "note": "It lies at whichever site of one amorphous patch its own search chose, so a difference from another member can be that of their sites.", "r²SCAN+rVV10": -2.53, "HSE06-D3(BJ)": -2.44, "rev-vdW-DF2": -2.09, "RPBE": -1.04}, {"member": "bare anatase TiO₂(101)", "r²SCAN+rVV10": -1.67, "HSE06-D3(BJ)": -1.78, "rev-vdW-DF2": -1.42, "RPBE": -0.39}, {"member": "bare monoclinic HfO₂(-111)", "r²SCAN+rVV10": -2.43, "HSE06-D3(BJ)": -2.49, "rev-vdW-DF2": -2.05, "RPBE": -0.86}, {"member": "bare α-Al₂O₃(0001)", "note": "Its own record lists a doubt.", "r²SCAN+rVV10": -4.04, "HSE06-D3(BJ)": -4.0, "rev-vdW-DF2": -3.65, "RPBE": -2.27}, {"member": "bare α-quartz SiO₂(0001), closed by siloxane bridges", "note": "Its own record lists a doubt.", "r²SCAN+rVV10": -0.57, "HSE06-D3(BJ)": -0.62, "rev-vdW-DF2": -0.5, "RPBE": 0.34, "ωB97M-V on a cluster": -0.65}, {"member": "bare β-Si₃N₄(0001)", "note": "Its own record lists a doubt.", "r²SCAN+rVV10": -3.05, "HSE06-D3(BJ)": -3.19, "rev-vdW-DF2": -2.71, "RPBE": -1.4}], "agreement": {"margin": 0.03, "all methods but RPBE and ωB97M-V on a cluster": {"on_each_member's_sign": {"agree": 8, "disagree": 0}, "on_each_pair's_order": {"agree": 25, "disagree": 2, "too_close_to_tell": 1}}, "all methods": {"on_each_member's_sign": {"agree": 7, "disagree": 1}, "on_each_pair's_order": {"agree": 25, "disagree": 2, "too_close_to_tell": 1}}, "HSE06-D3(BJ) against r²SCAN+rVV10": {"on_each_member's_sign": {"agree": 8, "disagree": 0}, "on_each_pair's_order": {"agree": 25, "disagree": 2, "too_close_to_tell": 1}, "mean_difference": -0.0738, "mean_absolute_difference_as_percent_of_the_mean_size": 4.5, "mean_absolute_difference_in_changes_between_members_as_percent_of_their_mean_size": 10.7}, "rev-vdW-DF2 against r²SCAN+rVV10": {"on_each_member's_sign": {"agree": 8, "disagree": 0}, "on_each_pair's_order": {"agree": 26, "disagree": 0, "too_close_to_tell": 2}, "mean_difference": 0.316, "mean_absolute_difference_as_percent_of_the_mean_size": 13.4, "mean_absolute_difference_in_changes_between_members_as_percent_of_their_mean_size": 10.7}, "RPBE against r²SCAN+rVV10": {"on_each_member's_sign": {"agree": 7, "disagree": 1}, "on_each_pair's_order": {"agree": 26, "disagree": 0, "too_close_to_tell": 2}, "mean_difference": 1.46, "mean_absolute_difference_as_percent_of_the_mean_size": 61.7, "mean_absolute_difference_in_changes_between_members_as_percent_of_their_mean_size": 26.2}}}, {"quantity": "the reaction energy, in eV", "methods_and_checks": [{"for": ["bare Cu₂O(111)", "bare GaN(10-10)", "bare Si(100), with buckled dimers (p(2×2))", "bare amorphous InGaZnO₄", "bare anatase TiO₂(101)", "bare monoclinic HfO₂(-111)", "bare α-Al₂O₃(0001)", "bare β-Si₃N₄(0001)"], "about": "Plane-wave PAW DFT on slabs in VASP 6.6.1, with no zero-point terms. A learned potential proposed the structures, r²SCAN+rVV10 converged them, and any other method is a single point on those. This sort of step missed our check against measurements. Against 2 measured activation energies of water's and methanol's sticking on Si(001), with zero-point terms added, r²SCAN+rVV10 was off by 0.45 eV on average (123% of their mean size), and too low in each. On the same structures the error was 0.27 eV (74%) in HSE06-D3(BJ), 0.33 eV (92%) in rev-vdW-DF2, 0.15 eV (40%) in RPBE. An apparent activation energy of sticking is only a rough measure of the saddle's energy from the gas. No precursor was checked. These checks, and any counts of repeated searches, are from calculations in our DFT code, another code. On our DFT code's structures for 81 cases, VASP's barriers and energies differed from that code's by a mean 0.016 eV in r²SCAN+rVV10 (1.4% of their mean size), by 0.009 eV or less in HSE06-D3(BJ) and RPBE (under 1%), and by 0.031 eV in rev-vdW-DF2 (3%). In the 38 quickest of 64 cases that were repeated whole, r²SCAN+rVV10's values differed by a median 0.013 eV (1%). But three of those searches ended with another path or site, and had values up to fourfold, or 1.5 eV, apart. RPBE has no dispersion term, so can put a state that dispersion binds, as it does a large adsorbed molecule, far too high. The methods' agreement is therefore also counted without it."}, {"for": ["bare α-quartz SiO₂(0001), closed by siloxane bridges"], "about": "Plane-wave PAW DFT on slabs in VASP 6.6.1, with no zero-point terms. A learned potential proposed the structures, r²SCAN+rVV10 converged them, and any other method is a single point on those. This sort of step missed our check against measurements. Against 2 measured activation energies of water's and methanol's sticking on Si(001), with zero-point terms added, r²SCAN+rVV10 was off by 0.45 eV on average (123% of their mean size), and too low in each. On the same structures the error was 0.27 eV (74%) in HSE06-D3(BJ), 0.33 eV (92%) in rev-vdW-DF2, 0.15 eV (40%) in RPBE. An apparent activation energy of sticking is only a rough measure of the saddle's energy from the gas. No precursor was checked. These checks, and any counts of repeated searches, are from calculations in our DFT code, another code. On our DFT code's structures for 81 cases, VASP's barriers and energies differed from that code's by a mean 0.016 eV in r²SCAN+rVV10 (1.4% of their mean size), by 0.009 eV or less in HSE06-D3(BJ) and RPBE (under 1%), and by 0.031 eV in rev-vdW-DF2 (3%). In the 38 quickest of 64 cases that were repeated whole, r²SCAN+rVV10's values differed by a median 0.013 eV (1%). But three of those searches ended with another path or site, and had values up to fourfold, or 1.5 eV, apart. RPBE has no dispersion term, so can put a state that dispersion binds, as it does a large adsorbed molecule, far too high. The methods' agreement is therefore also counted without it. A value “on a cluster” is a hybrid's on the slab, corrected to the named method on a cluster that is cut from it, and so isn't independent of that hybrid's."}], "members": [{"member": "bare Cu₂O(111)", "r²SCAN+rVV10": -3.04, "HSE06-D3(BJ)": -3.09, "rev-vdW-DF2": -2.56, "RPBE": -0.92}, {"member": "bare GaN(10-10)", "note": "Its own record lists a doubt. A deeper minimum, in which a bond had already parted, isn't counted.", "r²SCAN+rVV10": -3.24, "HSE06-D3(BJ)": -3.31, "rev-vdW-DF2": -2.9, "RPBE": -1.69}, {"member": "bare Si(100), with buckled dimers (p(2×2))", "r²SCAN+rVV10": -2.86, "HSE06-D3(BJ)": -2.89, "rev-vdW-DF2": -2.64, "RPBE": -1.83}, {"member": "bare amorphous InGaZnO₄", "note": "It lies at whichever site of one amorphous patch its own search chose, so a difference from another member can be that of their sites.", "r²SCAN+rVV10": -4.03, "HSE06-D3(BJ)": -4.03, "rev-vdW-DF2": -3.56, "RPBE": -2.43}, {"member": "bare anatase TiO₂(101)", "note": "In RPBE another of its products lies lower.", "r²SCAN+rVV10": -2.02, "HSE06-D3(BJ)": -2.07, "rev-vdW-DF2": -1.64, "RPBE": -0.34}, {"member": "bare monoclinic HfO₂(-111)", "r²SCAN+rVV10": -2.22, "HSE06-D3(BJ)": -2.32, "rev-vdW-DF2": -1.78, "RPBE": -0.31}, {"member": "bare α-Al₂O₃(0001)", "note": "Its own record lists a doubt.", "r²SCAN+rVV10": -4.13, "HSE06-D3(BJ)": -4.13, "rev-vdW-DF2": -3.8, "RPBE": -2.53}, {"member": "bare α-quartz SiO₂(0001), closed by siloxane bridges", "note": "Its value was withheld."}, {"member": "bare β-Si₃N₄(0001)", "note": "Other bonds changed too, so its value isn't this step's."}], "agreement": {"margin": 0.03, "all methods but RPBE": {"on_each_member's_sign": {"agree": 7, "disagree": 0}, "on_each_pair's_order": {"agree": 20, "disagree": 1}}, "all methods": {"on_each_member's_sign": {"agree": 7, "disagree": 0}, "on_each_pair's_order": {"agree": 18, "disagree": 2, "too_close_to_tell": 1}}, "HSE06-D3(BJ) against r²SCAN+rVV10": {"on_each_member's_sign": {"agree": 7, "disagree": 0}, "on_each_pair's_order": {"agree": 21, "disagree": 0}, "mean_difference": -0.0429, "mean_absolute_difference_as_percent_of_the_mean_size": 1.4, "mean_absolute_difference_in_changes_between_members_as_percent_of_their_mean_size": 4.5}, "rev-vdW-DF2 against r²SCAN+rVV10": {"on_each_member's_sign": {"agree": 7, "disagree": 0}, "on_each_pair's_order": {"agree": 20, "disagree": 1}, "mean_difference": 0.38, "mean_absolute_difference_as_percent_of_the_mean_size": 12.3, "mean_absolute_difference_in_changes_between_members_as_percent_of_their_mean_size": 11.2}, "RPBE against r²SCAN+rVV10": {"on_each_member's_sign": {"agree": 7, "disagree": 0}, "on_each_pair's_order": {"agree": 18, "disagree": 2, "too_close_to_tell": 1}, "mean_difference": 1.64, "mean_absolute_difference_as_percent_of_the_mean_size": 53.3, "mean_absolute_difference_in_changes_between_members_as_percent_of_their_mean_size": 39.4}}}]}